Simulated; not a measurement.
{"formula": "MnV4S8", "space_group": "C2/m", "property": "relaxed structure and formation energy", "method": {"name": "r²SCAN", "program": "dft", "known_error": "On compounds other than oxides and halides in our tests, it missed measured formation enthalpies by 0.06 eV per atom and volumes by 1.6% on average. Its competing phases and elements may have used any of our builds. Put on one zero, their energies agreed within 0.13 meV per atom in nine of ten, but about one magnetic run in fifty ended in another state."}, "notes": ["A learned potential took the relaxation's first steps, and DFT finished it. No distortion of lower symmetry was looked for, except any that an order of spins or orbitals brings, so the crystal may be unstable against one.", "The hull is built from a list of measured and predicted phases of these elements, in the same method. Most of those were relaxed by a learned potential and then loosely by DFT, which in a few left the potential's cell as it was.", "In our tests the cohesive energies of 22 transition metals missed by 0.4 eV per atom on average, and a compound carries its elements' errors in proportion.", "A label such as V1 counts that element's sites, in the structure's order.", "Through its 6 S, Mn shares faces with 2 V, and corners with 12 V. Through its 6 S, V1 shares edges with 6 V, and corners with 4 Mn. Through its 6 S, V2 shares a face with 1 Mn, edges with 6 V, and corners with 2 Mn.", "Its gap is called direct or indirect in the zone of the magnetic cell, which is twice as large as the crystal's primitive cell and folds its bands.", "r²SCAN can choose the wrong magnetic order, or give one to a crystal that really has none."], "caution": "Some of these results are doubtful; see the notes after them.", "structure": {"cell": {"a": 11.725, "b": 6.782, "c": 8.154, "beta": 134.43}, "sites": [["Mn", "2a", 0, 0, 0], ["V", "4h", 0, 0.2792, 0.5], ["V", "4i", 0.2751, 0, 0.0394], ["S", "4i", 0.0107, 0, 0.3178], ["S", "4i", 0.4487, 0, 0.6604], ["S", "8j", 0.2174, 0.2514, 0.1724]], "relaxed_in": "r²SCAN", "before_relaxation": {"source": "a calculated one from the Alexandria database", "space_group": "C2/m", "cell": {"a": 11.303, "b": 6.664, "c": 7.898, "beta": 134.04}, "sites": [["Mn", "2a", 0, 0, 0], ["V", "4h", 0, 0.2937, 0.5], ["V", "4i", 0.2702, 0, 0.0363], ["S", "4i", 0.0186, 0, 0.3238], ["S", "4i", 0.4457, 0, 0.6703], ["S", "8j", 0.2128, 0.2527, 0.177]]}}, "values": {"formation_energy_eV_per_atom": -1.132, "energy_above_hull_meV_per_atom": 6, "cohesive_energy_eV_per_atom": 4.64, "band_gap_eV": 0.24, "gap_is_direct": false, "least_direct_gap_eV": 0.32, "density_g_per_cm3": 3.7, "volume_Å3_per_atom": 17.81, "magnetic_order": "antiferromagnetic", "kind_of_order_is_decided_in_this_method": true, "net_moment_μB_per_formula_unit": 0.0, "dimensions_of_bonding": 3, "is_polar": false, "nearest_neighbours_Å": {"V–S": 2.32, "Mn–S": 2.51}, "neighbours": {"Mn": "6 S (2 at 2.51 and 4 at 2.52 Å) and 2 V at 3.01 Å [MnS₆ octahedron, angles 83 to 97°]", "V1": "6 S (2 at 2.33, 2 at 2.40 and 2 at 2.46 Å) and 3 V (1 at 2.99 and 2 at 3.07 Å) [VS₆ octahedron, angles 80 to 100°]", "V2": "6 S (1 at 2.32, 2 at 2.36 and 3 at 2.46 Å), 1 Mn at 3.01 Å and 2 V at 3.07 Å [VS₆ octahedron, angles 82 to 99°]", "S1": "3 V at 2.46 Å and 1 Mn at 2.51 Å", "S2": "3 V (1 at 2.32 and 2 at 2.33 Å)", "S3": "3 V (1 at 2.36, 1 at 2.40 and 1 at 2.46 Å) and 1 Mn at 2.52 Å"}, "lowest_mixture_of_other_formulas": [{"formula": "V5S8", "space_group": "C2/m", "share_of_atoms": 0.8, "formation_energy_eV_per_atom": -1.2, "structure_is_from": "the Materials Project"}, {"formula": "MnS2", "space_group": "P-3m1", "share_of_atoms": 0.139, "formation_energy_eV_per_atom": -0.782, "structure_is_by_analogy": true}, {"formula": "MnS", "space_group": "F-43m", "share_of_atoms": 0.061, "formation_energy_eV_per_atom": -1.12, "structure_is_from": "the Materials Project"}], "energy_above_that_mixture_meV_per_atom": 5}, "notes_on_the_results": {"notes": ["The formation energy is relative to antiferromagnetic δ-Mn (lower in r²SCAN than its usual form), bcc V and orthorhombic S₈.", "The crystal lies 6 meV per atom above another structure of this formula, one built by analogy in space group P-1. That structure has a formation energy of −1.138 eV per atom and 17.8 Å³ per atom, and is listed with 13 atoms in its primitive cell. On its own mesh of k-points, that structure's gap is zero in r²SCAN (a full calculation may find another magnetic order, and a gap that differs by about 1 eV).", "The MnS in the mixture lies 45 meV per atom below its usual form, which is in space group Fm-3m (COD 9008675).", "In its magnetic order, a distortion shifts atoms by up to 0.04 Å, which is averaged out in the structure that is given. Before that averaging, half of V2 has 6 S at 2.32 to 2.48 Å and half has 6 S at 2.32 to 2.48 Å.", "Calculated moments can open a gap as narrow as this crystal's in one that is really a metal, as r²SCAN's do in TaSe₂, though a real gap may also be wider."]}, "run_times": {"relaxation_and_ground_state": ["The learned potential PET-OMat, first guess at the structure, which DFT may not use (13 atoms): 11 s on 4 vCPUs (AMD EPYC).", "r²SCAN single point (13 atoms, 45 k-points, spin-polarised): 18 s on 4 vCPUs (AMD EPYC).", "r²SCAN single point, 26 runs (spin-polarised): from 11 s (13 atoms, 192 k-points, light settings) to 49 s (26 atoms, 108 k-points, light settings) on 16 vCPUs (AMD EPYC), summing to 10 min.", "r²SCAN relaxation, 5 runs (spin-polarised): from 24 s (13 atoms, 180 k-points, 6 steps) to 65 s (26 atoms, 96 k-points, 8 steps) on 16 vCPUs (AMD EPYC), summing to 4.0 min.", "r²SCAN single point with band energies, 3 runs (26 atoms, 180 k-points, spin-polarised): from 48 s (bands at 15 k-points) to 87 s (bands at 80 k-points) on 16 vCPUs (AMD EPYC), summing to 3.4 min.", "Together these used 4.7 vCPU-hours."]}}